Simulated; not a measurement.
{"formula": "CH4LiN3", "space_group": "P2_1/c", "property": "lattice thermal conductivity", "of": {"temperature_K": 300}, "method": {"name": "the phonons' Boltzmann equation with three-phonon, four-phonon and isotope scattering, and wave-like tunnelling between branches, on forces from r²SCAN+rVV10", "program": "The DFT code, and phono3py 4.13, with our own scripts for the force constants, the four-phonon rates and the isotopes' scattering", "known_error": "In our test of r²SCAN+rVV10 near 300 K on 14 crystals of layers or chains, and none of molecules, it was typically a factor of 1.4 from the measured value, and mostly too high. None of those was a metal or a magnet, or held hydrogen. Our first tests had four-phonon rates from the quartic constants alone. With this record's method, on r²SCAN's or r²SCAN+rVV10's forces from the DFT code, 68 crystals' conductivities near 300 K lay a median of 12% above their measured values, and missed them by a factor of 1.3 on average. Most of those have no molecular ion."}, "notes": ["The conductivity is a mean over directions, for the perfect lattice as it is at 0 K, whether or not that survives to this temperature.", "The force constants were fitted to the forces in 70 randomly displaced supercells, with Born charges found by perturbation theory with r²SCAN.", "Across weak bonds the value is the least sure: in three layered crystals, other random supercells moved it by 11 to 24%, and the ratio of the best direction to the worst by up to 37%.", "The strongest bonds set the cubic forces' share, which says little of a loosely held atom.", "The carriers' medians are weighted by the heat that each mode carries, and that of the free path needn't be the product of the other two. These medians follow whichever modes still carry the heat, so more scattering can raise them.", "Branches are counted from the lowest at each wavevector.", "The phonons' mesh has 105 wavevectors, and a listed mode's share of the heat is that of all its equivalent wavevectors together. The modes nearest Γ also stand for the longer waves that the mesh misses, so their shares, and those of the lowest frequencies, depend on the mesh.", "Tunnelling between branches is in the conductivity, and is left out of the shares of the heat and of the medians.", "Hydrogen's zero-point motion is large, and its effect on the force constants is left out. In our test, r²SCAN gave LiH 1.5 times its measured conductivity, and NaH 3 times a pressed pellet's.", "An element's sites are numbered in the order in which the structure lists them.", "Wavevectors q are in the reciprocal axes of the conventional cell.", "The remaining notes are on the crystal's structure and ground state.", "The gap in r²SCAN+rVV10 is typically 20 to 30% too narrow, by our tests."], "structure": {"cell": {"a": 7.145, "b": 4.473, "c": 8.98, "beta": 102.9}, "sites": [["Li", "4e", 0.1498, 0.1202, 0.4806], ["C", "4e", 0.2502, 0.6297, 0.699], ["N", "4e", 0.1184, 0.6593, 0.1554], ["N", "4e", 0.3136, 0.0131, 0.0803], ["N", "4e", 0.3194, 0.5487, 0.8437], ["H", "4e", 0.0889, 0.565, 0.251], ["H", "4e", 0.3163, 0.631, 0.4912], ["H", "4e", 0.4244, 0.1075, 0.3493], ["H", "4e", 0.4389, 0.1284, 0.1151]], "relaxed_in": "r²SCAN+rVV10", "starting_structure": "a measured one from the Crystallography Open Database"}, "values": {"conductivity_W_per_m_K": 4.0, "conductivity_by_axis_W_per_m_K": {"a": 3.1, "b": 4.3, "c": 4.7}, "principal_conductivities_W_per_m_K": [3.0, 4.3, 4.7], "isotopically_pure_conductivity_W_per_m_K": 4.0, "conductivity_in_100_nm_grains_W_per_m_K": 3.2, "conductivity_by_axis_within_one_100_nm_grain_W_per_m_K": {"a": 2.6, "b": 3.4, "c": 3.8}, "frequency_below_which_heat_is_carried_in_100_nm_grains_cm-1": {"50%": 86, "90%": 173}, "percent_of_heat_by_the_lowest_three_branches_in_100_nm_grains": 61, "lattice_thermal_diffusivity_mm2_per_s": 1.8, "isochoric_heat_capacity_MJ_per_m3_K": 2.19, "heat_carriers": {"median_free_path_nm": 18, "median_speed_km_per_s": 2.9, "median_lifetime_ps": 5.2, "percent_of_heat_capacity_that_carries_half_the_heat": 1.4}, "frequency_below_which_heat_is_carried_cm-1": {"50%": 81, "90%": 160}, "percent_of_heat_by_frequency_cm-1": {"0 to 60": 35, "60 to 80": 14, "80 to 100": 20, "100 to 120": 10, "120 to 140": 5, "140 to 160": 5, "160 to 180": 3, "180 to 200": 2, "over 200": 5}, "percent_of_heat_by_branch": {"1": 24, "2": 24, "3": 18, "4": 8, "5": 6, "6": 2, "7 to 108": 17}, "modes_that_carry_the_most_heat": [{"branch": 3, "at": "q = (0, 1/7, 0)", "equivalent_wavevectors": 2, "frequency_cm-1": 58, "speed_km_per_s": 5.2, "lifetime_ps": 14, "percent_of_heat": 5.3}, {"branch": 4, "at": "q = (0, 0, 1/3)", "equivalent_wavevectors": 2, "frequency_cm-1": 86, "speed_km_per_s": 5.5, "lifetime_ps": 7.3, "percent_of_heat": 3.6}, {"branch": 2, "at": "q = (0, 0, 1/3)", "equivalent_wavevectors": 2, "frequency_cm-1": 52, "speed_km_per_s": 3.7, "lifetime_ps": 14, "percent_of_heat": 3.3}, {"branch": 2, "at": "q = (0, 1/7, 0)", "equivalent_wavevectors": 2, "frequency_cm-1": 46, "speed_km_per_s": 4.2, "lifetime_ps": 12, "percent_of_heat": 2.9}, {"branch": 3, "at": "q = (1/5, 0, −1/3)", "equivalent_wavevectors": 2, "frequency_cm-1": 92, "speed_km_per_s": 5.8, "lifetime_ps": 5.2, "percent_of_heat": 2.7}, {"branch": 2, "at": "q = (1/5, 1/7, 0)", "equivalent_wavevectors": 4, "frequency_cm-1": 51, "speed_km_per_s": 3.5, "lifetime_ps": 9.3, "percent_of_heat": 2.7}, {"branch": 3, "at": "q = (1/5, 0, 0)", "equivalent_wavevectors": 2, "frequency_cm-1": 52, "speed_km_per_s": 5.2, "lifetime_ps": 8.1, "percent_of_heat": 2.5}, {"branch": 1, "at": "q = (1/5, 1/7, −1/3)", "equivalent_wavevectors": 4, "frequency_cm-1": 57, "speed_km_per_s": 3.0, "lifetime_ps": 11, "percent_of_heat": 2.3}], "heat_capacity_weighted_anharmonic_linewidth_percent_of_frequency": 1.9, "cubic_forces_at_classical_thermal_displacements_percent_of_harmonic": 15, "four_phonon_percent_of_heat_carrying_phonons_scattering": 10, "tunnelling_percent_of_conductivity": 9}, "ground_state": {"method": "r²SCAN+rVV10", "program": "dft", "energy_above_hull_meV_per_atom": 10, "magnetic_order": "none"}, "notes_on_the_results": {"notes": ["The isotopes' scattering is by Tamura's formula, with each atom's density of modes from our own sum over 9,259 wavevectors, in place of phono3py's widths.", "The four-phonon rates are our own sum of the golden rule. Beside the quartic constants, their amplitude has the cubic ones in second order, which cancel much of the quartic term where stiff bonds swing.", "Resonances, which the three-phonon rates already count, are subtracted from the four-phonon ones, and a rate that then falls below zero is set to zero.", "The direction of the lowest principal value lies 1° from the normal to b and c.", "The conductivity along c may not be converged, since the mesh of phonons has no more wavevectors along c than the coarser one that checks it.", "The conductivity would be 10% higher without four-phonon scattering, and 1% lower in the relaxation-time approximation.", "Our own correction for the longest sound waves, which phono3py's mesh samples poorly, gives 19% of the conductivity.", "The grains' walls are taken to scatter every phonon. The conductivity in grains includes 0.35 W/(m K) of tunnelling, which was calculated again with the walls' scattering added to the modes' widths. The values by axis within one grain include tunnelling.", "Tunnelling isn't calculated again for the mean values without four-phonon scattering and with one isotope of each element, but is held at 0.34 W/(m K).", "By the fitted force constants, the lowest optical mode at Γ is 111 cm⁻¹, moving the atoms mostly along a, with 74% of its kinetic energy on N (30% on N1 and 24% on N2) and 15% on Li; and the lowest mode of the waves that double the cell, at q = (1/2, 0, 0), is 57 cm⁻¹, moving the atoms mostly along c, with 64% of its kinetic energy on N (23% on N1 and 21% on N3), 18% on C and 12% on Li. A mode can be low because its atoms are heavy, so these shares needn't show which atom is held most loosely.", "A separate calculation of its harmonic spectrum, by frozen waves, found no imaginary mode at its own wavevectors."]}, "run_times": {"this_property": ["Drawing of randomly displaced supercells: 5 s on 4 vCPUs (AMD EPYC).", "r²SCAN+rVV10 single point, 74 runs: from 5 s (144 atoms, 4 k-points) to 18 s (180 atoms, 2×2×2 k-mesh) on 16 vCPUs (AMD EPYC), summing to 12 min.", "r²SCAN DFPT permittivity and Born charges with their ground state (36 atoms, 36 k-points, further k-points of its own for the field's response): 15 s on 16 vCPUs (AMD EPYC).", "phono3py and our own script, phonon Boltzmann transport with three-phonon scattering and randomly sampled four-phonon processes, after a fit of force constants to given forces (36 atoms, 105 three-phonon q-points): 38 min on 16 vCPUs (AMD EPYC).", "Together these used 13 vCPU-hours."]}}